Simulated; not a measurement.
{"formula": "Na7USe6", "space_group": "R3", "property": "magnetic ground state among collinear orders", "method": {"name": "r²SCAN+rVV10", "program": "dft", "known_error": "On compounds of Ce, Yb and the actinides in our tests, it told rightly whether a magnet has a net moment or is an antiferromagnet in 29 of 41, and gave moments to 30 of 43 that have no magnetic order. Its competing phases and elements may have used any of our builds. Put on one zero, their energies agreed within 0.13 meV per atom in nine of ten, but about one magnetic run in fifty ended in another state."}, "notes": ["The moments are spins alone, and a site's is that within a sphere whose radius is about 0.4 of its atom's shortest bond.", "A label such as Se1 counts that element's sites, in the structure's order.", "The values with spin–orbit coupling rest on a further run, with no atom moved and the spins started along c. All the others leave it out. A small change in an actinide's spin doesn't show that the coupling matters little.", "A partly filled 5f shell has several states in r²SCAN, and a calculation can end in one that is up to 0.1 eV per atom above the lowest, with another gap and another ranking of the magnetic orders.", "The moments on uranium are the spins alone, without the orbital moment, which opposes the spin and is usually as large or larger. The real moments on uranium, and their order, may be quite different, or they may vanish.", "r²SCAN puts the filled 5f levels of uranium too high and the empty ones too low, so the real gap may be much wider than r²SCAN's.", "With spin–orbit coupling a gap in r²SCAN+rVV10 is usually too narrow, so it needn't be nearer the real one than the gap without."], "caution": "Some of these results are doubtful; see the notes after them.", "structure": {"cell": {"a": 8.156, "c": 19.56}, "sites": [["Na", "3a", 0, 0, 0], ["Na", "9b", 0.0113, 0.3861, 0.4478], ["Na", "9b", 0.0157, 0.7352, 0.5687], ["U", "3a", 0, 0, 0.3403], ["Se", "9b", 0.0518, 0.6719, 0.0844], ["Se", "9b", 0.062, 0.3594, 0.9304]], "relaxed_in": "r²SCAN+rVV10", "starting_structure": "a calculated one from the Alexandria database"}, "values": {"magnetic_order": "antiferromagnetic", "kind_of_order_is_decided_in_this_method": true, "net_moment_μB_per_formula_unit": 0.0, "site_moments_μB": {"U": [1.34, -1.34], "Se1": [0.05, -0.05], "Se2": [0.05, -0.05]}, "with_spin_orbit": {"sizes_of_spin_moments_μB": {"U": 1.21}}, "without_it_on_the_same_k_points": {"sizes_of_spin_moments_μB": {"U": 1.34}}, "list_of_orders": [{"order": "the ground state's order (spins opposed in all of the U–U pairs at 8.04 Å)", "energy_meV_per_magnetic_atom": -2.9}, {"order": "spins opposed in 2/3 of the U–U pairs at 8.04 Å", "energy_meV_per_magnetic_atom": -2.6}, {"order": "spins opposed in 1/3 of the U–U pairs at 8.04 Å", "energy_meV_per_magnetic_atom": -1.8}, {"order": "parallel spins", "energy_meV_per_magnetic_atom": 0}]}, "ground_state": {"method": "r²SCAN+rVV10", "program": "dft", "energy_above_hull_meV_per_atom": 60}, "notes_on_the_results": {"notes": ["By their coarse meshes of k-points, the list's energies can be several meV off.", "Spins are opposed in all of the U–U pairs at 8.04 Å and in none at 8.16 Å. The spins form alternating (001) layers, 6.5 Å apart. With its spins parallel, the net moment is 1.00 μB per formula unit, which counts the spin outside the spheres too.", "This is the lowest state found from five collinear starts. The list's distances and energies, per U, are from rougher runs with fewer k-points, on the structure relaxed from parallel spins. With the full k-points, and relaxed only where that promised a gain, this state lies 2.8 meV per U below parallel spins. Relaxing this order promised next to no gain, so its structure is the one to which the parallel start relaxed. The list leaves out the state without moments, which lies at +689.", "The ground state's band edges weren't searched for again with spin–orbit coupling, so its gap with that may be too wide."]}}